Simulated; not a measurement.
{"formula": "TlFeBr3", "space_group": "Pnma", "property": "effective masses", "method": {"name": "r²SCAN+U+rVV10 without spin–orbit coupling or phonons, as the bare bands' conductivity masses, averaged over each edge's carriers at 300 K", "program": "The DFT code and BoltzTraP2 26.3.1", "known_error": "We have no test on magnets, whose masses depend strongly on the functional and the U."}, "notes": ["A carrier's mass is the harmonic mean over directions.", "The distance to the next band is the least at one k-point, among the states within 0.1 eV of the edge.", "Spin–orbit coupling on its heavy atoms can change the masses markedly.", "The moments are held in their order, which a real crystal may have lost at 300 K. Another order, even of nearly the same energy, can halve or double a heavy mass.", "These masses can depend strongly on the U, and with the same U two codes differed by a quarter in one of our tests. Real carriers in such a crystal may hop as small polarons, which are left out.", "Coordinates of k are in the reciprocal axes of the conventional cell.", "The remaining notes are on the crystal's structure and ground state.", "In our tests on five chlorides and bromides, the gap in r²SCAN with a U was up to 1.5 eV too narrow.", "With spin–orbit coupling a gap in r²SCAN+U+rVV10 is usually too narrow, so it needn't be nearer the real one than the gap without.", "r²SCAN+U+rVV10 can choose the wrong magnetic order, or give one to a crystal that really has none."], "caution": "Some of these results are doubtful; see the notes after them.", "values": {"electron_mass_mₑ": 1.8, "electron_masses_by_direction_mₑ": {"along b": 1.1, "along a": 1.3, "along c": 28}, "electron_density_of_states_mass_mₑ": 3.0, "effective_density_of_conduction_states_at_300_K_per_cm3": 1.3e+20, "conduction_bottom_at": "zone-boundary point k = (0, 0.5, 0)", "distance_to_the_next_conduction_band_of_its_spin_eV": 0.0, "hole_mass_mₑ": 1.3, "hole_masses_by_direction_mₑ": {"along b": 0.85, "along a": 1.6, "along c": 1.8}, "hole_density_of_states_mass_mₑ": 1.6, "effective_density_of_valence_states_at_300_K_per_cm3": 5.2e+19, "valence_top_at": "near k = (0.11, 0, 0)", "distance_to_the_next_valence_band_of_its_spin_eV": 0.01}, "structure": {"cell": {"a": 9.253, "b": 3.98, "c": 14.958}, "sites": [["Tl", "4c", 0.0574, 0.25, 0.1717], ["Fe", "4c", 0.3398, 0.25, 0.9464], ["Br", "4c", 0.2252, 0.25, 0.7929], ["Br", "4c", 0.3256, 0.25, 0.5041], ["Br", "4c", 0.4743, 0.25, 0.1015]], "relaxed_in": "r²SCAN+U+rVV10 (U = 2.5 eV on Fe)", "starting_structure": "a calculated one from the Materials Project"}, "ground_state": {"method": "r²SCAN+U+rVV10", "program": "dft", "energy_above_hull_meV_per_atom": 0, "magnetic_order": "antiferromagnetic"}, "notes_on_the_results": {"notes": ["Two bands of one spin meet at the conduction bottom.", "HSE06 puts the conduction bottom at zone-boundary point k = (0, 0.5, 0.5), so the electrons' masses may differ from these."]}, "run_times": {"this_property": ["r²SCAN+U+rVV10 single point with band energies, 7 runs (20 atoms, 72 k-points, spin-polarised): from 15 s (bands at 2 k-points) to 2.3 min (bands at 320 k-points) on 16 vCPUs (AMD EPYC), summing to 9.7 min.", "BoltzTraP2, band interpolation and Boltzmann transport (20 atoms, 28 bands, 544 irreducible k-points): 18 s on 4 vCPUs (Intel Xeon).", "Together these used 2.6 vCPU-hours."]}}